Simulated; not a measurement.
{"formula": "Na2CuFeF7", "space_group": "Cc", "property": "band gap and magnetic moments under pressure", "method": {"name": "r²SCAN+U (U = 2.5 eV on Fe), from cells of slightly less and more volume with the shape and atoms relaxed, at 0 K", "program": "dft", "known_error": "In our tests of r²SCAN on nine mostly stiff crystals without moments, the gap's dE/d ln V was on average 1.0 eV from the measured one and its dE/dP 7 meV per GPa, though a soft crystal's error per GPa can be many times that, and those tests say nothing of a magnet's slopes."}, "notes": ["The remaining notes are on the crystal's structure and ground state.", "r²SCAN+U can choose the wrong magnetic order, or give one to a crystal that really has none."], "caution": "Some of these results are doubtful; see the notes after them.", "values": {"gap_slope_with_pressure_meV_per_GPa": -13.3, "gap_slope_with_log_volume_eV": 0.74, "least_direct_gap_slope_with_log_volume_eV": 0.74, "log_moment_slope_with_log_volume": 0.01, "hydrostatic_bulk_modulus_GPa": 55.8}, "structure": {"cell": {"a": 12.382, "b": 7.346, "c": 12.874, "beta": 109.76}, "sites": [["Na", "4a", 0, 0.0309, 0], ["Na", "4a", 0.0038, 0.2259, 0.7462], ["Na", "4a", 0.2535, 0.0371, 0.2476], ["Na", "4a", 0.2535, 0.4614, 0.7591], ["Cu", "4a", 0.0038, 0.4988, 0.5062], ["Cu", "4a", 0.2539, 0.2489, 0.5061], ["Fe", "4a", 0.0043, 0.2449, 0.2567], ["Fe", "4a", 0.2539, 0.2509, 0.0038], ["F", "4a", 0.0502, 0.0548, 0.1758], ["F", "4a", 0.0587, 0.441, 0.1874], ["F", "4a", 0.0922, 0.3158, 0.9671], ["F", "4a", 0.1289, 0.3332, 0.5505], ["F", "4a", 0.1636, 0.2319, 0.3548], ["F", "4a", 0.2056, 0.0196, 0.0421], ["F", "4a", 0.2111, 0.1951, 0.8459], ["F", "4a", 0.295, 0.3052, 0.1619], ["F", "4a", 0.3008, 0.4823, 0.9648], ["F", "4a", 0.3447, 0.2634, 0.6569], ["F", "4a", 0.3828, 0.1741, 0.4628], ["F", "4a", 0.4168, 0.1879, 0.0455], ["F", "4a", 0.4471, 0.0672, 0.8284], ["F", "4a", 0.4576, 0.4538, 0.8306]], "relaxed_in": "r²SCAN+U (U = 2.5 eV on Fe)", "starting_structure": "a measured one from the Crystallography Open Database"}, "ground_state": {"method": "r²SCAN+U", "program": "dft", "energy_above_hull_meV_per_atom": 9, "band_gap_eV": 1.07, "magnetic_order": "antiferromagnetic"}, "notes_on_the_results": {"notes": ["With 2% less and more volume (steps of 0.02 in ln V), and the shape and atoms relaxed, in the same magnetic order, the pressure changes by +1.18 and −1.05 GPa, which is a bulk modulus of 55.8 GPa. Each 1% of volume changes a by 0.17%, b by 0.55% and c by 0.29%, and the angles too.", "The r²SCAN+U gap changes by −12 meV when squeezed and by +17 meV when stretched, so dE/d ln V is 0.74 eV and dE/dP is −13.3 meV per GPa.", "The gap stays direct, so the least direct gap has nearly the same slope.", "The integral of the spin density's size, which is 0.54 μB per atom, changes by −0.02% when squeezed and by +0.02% when stretched, so d ln m/d ln V is 0.01.", "A slope of under 1 eV in the volume is within the method's error, so even its sign is unsure.", "The remaining notes are on the crystal's structure and ground state.", "The crystal's relaxation began in space group C2/c with 44 atoms in the primitive cell, and didn't keep that symmetry.", "The crystal has moments on Cu, which has no U, and in our tests on such compounds the gap in r²SCAN+U was typically a third of HSE06's."]}, "run_times": {"this_property": ["r²SCAN+U relaxation in a fixed cell, 7 runs (88 atoms, 36 k-points, spin-polarised): from 3.8 min (4 steps) to 12 min (5 steps) on 16 vCPUs, summing to 56 min.", "r²SCAN+U single point with band energies, 3 runs (88 atoms, 36 k-points, spin-polarised): from 87 s (bands at 12 k-points) to 3.8 min (bands at 11 k-points) on 16 vCPUs, summing to 7.2 min.", "Together these used 17 vCPU-hours."]}}